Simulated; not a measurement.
{"material": "amorphous Si₀.₇Sc₀.₃O₁.₈₅ on 4H-SiC", "family": "amorphous insulators on GaN and silicon carbide", "design": {"channel": "4H-SiC", "host": "Si", "guest": "Sc", "share": 0.3, "nitrogen": 0}, "what": "band alignment of amorphous Si₀.₇Sc₀.₃O₁.₈₅ on 4H-SiC(0001)", "method": "The line-up is the mean of 10 stacks in r²SCAN, and the insulator's edges are the median of 6 vibrating cells in dielectric-dependent PBE0. All were quenched with the learned potential PET-MAD. The channel's edges are HSE06's, with spin–orbit coupling. The code is our DFT code, but for the channel's lattice and spin–orbit shift and the permittivity, which are VASP's. The interfaces are abrupt, with no interlayer. A stack has a gap if r²SCAN gives it over 0.3 eV at its one k-point. The others are averaged in, and the barriers are unsound if they are the majority. The optical permittivity is from r²SCAN in VASP.", "check_against_measurements": {"summary": "Barriers for holes were compared with 18 photoemission values from three groups, mostly of simple oxides on GaN. A change of insulator within one group's values was 0.63 eV off, against 1.03 eV for predicting no change, but among the metal oxides alone it was hardly better than predicting no change. Barriers for electrons failed the same check (1.6 eV off, no better than no change), and oxynitrides, the interface's own dipole and the other properties are unchecked.", "properties": {"barrier for holes": {"bar": "missed, with an error in a change of 0.63 eV, where 0.5 was allowed and predicting no change gives 1.03", "least_change_taken_as_resolved": "0.65 eV"}}, "failed": {"barrier for electrons": "an error in a change of 1.63 eV, against a bar of 0.50 and 1.60 for predicting no change"}}, "known_limit": "Against 12 measured cases on GaN and SiC, ten of this method's conduction edges were within about 0.8 eV, as often high as low. MgO's was about 3 eV too low, and that of an oxide of Al and Ti 1.5 eV too high. So a change in the barrier for electrons between insulators was no better than predicting none.", "caveats": ["By our own rule, a cell is partly crystallised if its cations' strongest Bragg peak is over half a perfect crystal's. Glassy ones have 0.15 to 0.4 of it, and some lie between.", "The hybrid's gaps of these glasses can miss those of real films by about 2 eV either way. Silica's is 9.9 eV against a measured 8.9 (Afanas'ev and Stesmans, 2000), and MgO's barriers on GaN are 2.3 eV for holes and 0.1 for electrons, against a measured 1.2 and 2.8 (Supardan and colleagues, 2019)."], "against_photoemission": "This very pair wasn't compared. In the check's SiO₂ on 4H-SiC, the insulator's conduction edge over the channel's valence edge is 0.13 eV above one group's measured value, and the barrier for holes is 0.88 eV above one group's measured value. This design may miss by another amount.", "percent_of_stacks_with_a_gap": 100.0, "channel_gap_ev": 3.137, "values": {"electron_barrier_ev": 2.354, "hole_barrier_ev": 2.764, "insulator_gap_ev": 8.255, "density_g_cm3": 2.528, "optical_permittivity": 2.528}, "standard_errors_of_sampling": {"electron_barrier_ev": 0.175, "hole_barrier_ev": 0.191, "insulator_gap_ev": 0.218, "density_g_cm3": 0.049, "optical_permittivity": 0.04}, "partly_crystallised_but_counted_with_the_rest": {"stacks": "0 of 10", "cells_of_the_glass": "0 of 6"}, "definitions": "The barrier for holes is the channel's valence edge less the insulator's, and that for electrons is the insulator's conduction edge less the channel's. By our own rule, the glass's valence edge passes over one filled level for every 20 anions, which in oxides usually puts it 0.2 to 0.7 eV under the highest, and with nitrogen can put it further. Its conduction edge passes over up to as many empty levels that are spread over fewer than ten atoms.", "run_times": ["r²SCAN and HSE06 on the channel's crystal in our DFT code (8 atoms): 8 s on 16 vCPUs (Intel Xeon).", "melt, quench and vibrations of the glass with PET-MAD, 6 runs (114 atoms): 978 to 2,525 s each on 4 vCPUs (AMD EPYC, Intel Xeon).", "r²SCAN relaxation of the glass in our DFT code, 6 runs (114 atoms): 125 to 663 s each on 16 vCPUs (AMD EPYC, Intel Xeon).", "levels of the glass in our DFT code, once with HSE06 and twice with dielectric-dependent PBE0, 6 runs (114 atoms): 268 to 544 s each on 16 vCPUs (AMD EPYC, Intel Xeon).", "melt and quench of the insulator on the channel with PET-MAD, 10 runs (294 atoms): 718 to 2,287 s each on 16 vCPUs (AMD EPYC, Intel Xeon).", "r²SCAN relaxation of the stack in our DFT code, 10 runs (390 atoms): 190 to 456 s each on 16 vCPUs (AMD EPYC, Intel Xeon)."]}